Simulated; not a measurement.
{"formula": "Ir2MnAl", "space_group": "P4/mmm", "property": "Bader charges", "method": {"name": "r²SCAN, with Bader's analysis of the density", "program": "our DFT code", "known_error": "In our tests on over 100 crystals, our DFT code's and VASP's mean charges of an element differed by 0.01 e in the median, and by about 0.3 e at most, in perchlorates, where our DFT code's match a calculation with all the electrons."}, "notes": ["A Bader charge is not an oxidation state: in a salt it's usually smaller, and in an alloy it also counts how the atoms share the space.", "Our own script averages the atoms' charges, and gives any maximum of the density on a bond between two like atoms of a non-metal or metalloid to those atoms.", "Electrons between the atoms, as in an electride, count as an atom's unless the density has a maximum there.", "The values leave out spin–orbit coupling.", "The remaining notes are on the crystal's structure and ground state.", "A non-collinear magnetic order, of which none was calculated, may be lower.", "r²SCAN can give a metal moments that are too large, or that the real one lacks, and can choose the wrong order."], "caution": "The crystal's structure or ground state is in some doubt; see the notes after the results.", "values": {"mean_charges_e": {"Ir": -1.61, "Mn": 0.96, "Al": 2.27}, "mean_basin_volumes_Å3": {"Ir": 20.6, "Mn": 9.4, "Al": 4.2}}, "structure": {"cell": {"a": 2.996, "c": 6.12}, "sites": [["Ir", "2g", 0, 0, 0.2591], ["Mn", "1c", 0.5, 0.5, 0], ["Al", "1d", 0.5, 0.5, 0.5]], "relaxed_in": "r²SCAN", "starting_structure": "a calculated one from the Open Quantum Materials Database"}, "ground_state": {"method": "r²SCAN", "program": "our DFT code", "energy_above_hull_meV_per_atom": 26, "magnetic_order": "antiferromagnetic"}, "notes_on_the_results": {"notes": ["The remaining notes are on the crystal's structure and ground state.", "Another structure of this formula, one from the Materials Project in space group Fm-3m, lies 8 meV per atom below the crystal.", "In its magnetic order, a distortion shifts atoms by up to 0.02 Å, which is averaged out in the structure that is given."]}, "run_times": {"this_property": ["Our DFT code, r²SCAN single point with Bader charges (16 atoms, 1,024 k-points, spin-polarised): 65 s on 16 vCPUs (AMD EPYC)."]}}